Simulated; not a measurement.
{"step": "Rh(EtCp)(chd)* → Rh(chd)* + (EtCp)*", "covered_by": "CO*, 12 in the cell, or 7.6 a nm²", "abbreviations": {"EtCp": "ethylcyclopentadienyl, C7H9", "chd": "1,3-cyclohexadiene, C6H8"}, "face": "Rh(111)", "about": "Part of a network of reactions for the thermal atomic layer deposition of Rh on itself. The slab was cut from the crystal at rev-vdW-DF2's lattice (a = 3.811 Å), and is 6.6 Å thick, with its lowest 50% of atoms held. In rev-vdW-DF2's tests of this slab with Cl, CO and an adatom, a finer k-mesh than the energies' moved an energy of adsorption by up to 0.01 eV (0.6%), a wider cell (where the site was the same) by 0.04 eV (2.1%), and more held layers by 0.06 eV (3.0%), where the percentages are of those energies' mean size. The clean slab has no moment in rev-vdW-DF2, but r²SCAN+rVV10 has a magnetic state that is 3 meV an atom lower, which isn't used.", "method": "Plane-wave PAW DFT in our DFT code. rev-vdW-DF2 made the structures and vibrations, from starts that learned potentials proposed, and r²SCAN+rVV10, optB88-vdW and RPBE are single points on those structures. optB88-vdW is close kin to rev-vdW-DF2, so their agreement shows little. RPBE has no dispersion, so it binds large fragments too weakly, to the slab and to each other. A star marks what is adsorbed. Energies are electronic, with no zero-point energy unless they say so. PET-MAD ran with D3 dispersion. The slab is Rh100, with its lowest 50 atoms held, in a cell of 1.57 nm² by 27.5 Å, with a dipole correction. Its k-mesh is 2×2 shifted for structures and 3×3 for energies, which are extrapolated from a Gaussian smearing of 0.2 eV. Each energy had a search for lower electronic states. rev-vdW-DF2's also tested for a magnet, and the other methods have spin only where it found one. In a bond or a structure the slab's atoms are marked (s) and the layer's (l), and z is from the slab's highest atom under the layer alone. Atoms count as bonded within 1.22 times the sum of their covalent radii plus 0.1 Å, and hollows of different stacking aren't told apart. Wavenumbers are with the slab held still, so by the reduced mass the stretch of a bond to one of its atoms is too low, by up to about half where that atom is much the lighter. The layer is held still too, so the stretch of a heavy atom's bond to one of its light atoms can be several times too low. The layer's copies are spectators, and whatever the equation names is added to them. Every structure has that same count, which stay whole on the slab but are arranged anew, and its energy is taken against the layer alone, as its own search arranged it, which needn't be the lowest way. What is added can squeeze the spectators into the rest of a small cell, which can cost more than on a wide face at this coverage. Only a metal atom that is added, bare or in a complex, may bond to spectators, and not if one of its ligands is their like. Any other bond to one counts as another species, and so as another step. Whether such a layer would form, or last at a process's temperature, isn't tested here. Each reactant and product is at its lowest found, in a cell of its own with the whole layer. But Rh(EtCp)(chd)* was sought by landing the free molecule, so a lower form may lie behind a barrier. A path may pass through such a form, and the values still count from the given one.", "the_layer_alone_in_rev-vdW-DF2": {"copies_by_their_bonds": {"C to 3 Rh": 9, "C to 1 Rh": 3}}, "search": "The learned potential PET-MAD began 32 scans, tried tops in 144 further arrangements of the spectators, and refined the lowest. DFT tried 2 of its lowest paths, and a lower one may exist. Moves between sites, of the spectators too, are taken to be faster than the step.", "known_errors": ["Against 15 barriers of small molecules on Ru, Rh, Ir and NiAl, derived from measurements (three are those of functionals that match molecular beams, one of them RPBE), the mean absolute error was 0.41 eV (46% of the mean size) in rev-vdW-DF2, 0.50 (55%) in r²SCAN+rVV10, 0.35 (39%) in optB88-vdW and 0.16 (18%) in RPBE. On average rev-vdW-DF2 put the 7 from the gas 0.56 eV (77%) too low, the 5 splittings on the surface 0.29 eV (31%) too low and the 3 recombinations 0.28 eV (22%) too high. In rev-vdW-DF2, 29 differences between them of over 0.2 eV (0.87 on average) were 58% off, and 86% had the right sign. So rev-vdW-DF2 missed our pass mark (0.2 eV and 25%, with differences under 50% off and 85% right in sign). RPBE met it. Trends between faces are barely tested. No measured case had a halogen, a precursor or a large ligand, or was on Mo or a silicide.", "In all 26 whole reactions that were checked against tabulated enthalpies (of metal halides, carbonyls and RuO₄), all four methods put the way from the gaseous precursor to the film too far uphill, by a mean 1.6 to 1.9 eV a molecule (47% to 57% of the mean size). Their spread doesn't show this error, and how it's shared among the steps is unknown.", "That check is of clean faces. Among spectators only two values were checked, water's binding among O on Ru and CO's barrier to burning among O on Rh (with 0.44 of a layer, against the measured 0.5), and the mean absolute error was 0.18 eV (20% of the mean size) in rev-vdW-DF2, 0.33 (37%) in r²SCAN+rVV10, 0.18 (21%) in optB88-vdW and 0.27 (30%) in RPBE. These are too few for a pass.", "A lower arrangement may exist. A fragment that is no step's reactant has seldom had such a start.", "Of 161 random states and tops on covered faces, a search twice as long from another seed found one lower by over 0.1 eV for 29 (18%), by 1.12 eV at most, and only a higher one for 25. It found one for 1 of the 2 that had none.", "In 14 random cases with no spin in the narrower cells, VASP's r²SCAN+rVV10 gave the saddles' heights over their two ends within 0.008 eV of this program's on average (1.0% of their mean size), and 0.04 eV at worst."], "outcome": "The top is a saddle that was converged on DFT's forces, with a negative curvature along its mode. DFT relaxations from its two sides gave the structures before and after it. Those could stop at 0.05 eV/Å, so either may be a shelf and no true minimum. It's the highest point of a path of several stages, not all of which DFT followed.", "top_above_the_reactants_eV": {"covered": {"rev-vdW-DF2": 0.43, "r²SCAN+rVV10": 0.27, "optB88-vdW": 0.36, "RPBE": 0.6, "range": "0.33 eV, 80% of their mean size (0.16 eV without RPBE)"}}, "top_above_the_free_molecule_eV": {"covered": {"rev-vdW-DF2": -1.68, "r²SCAN+rVV10": -2.41, "optB88-vdW": -1.86, "RPBE": 1.6, "range": "4.01 eV, 212% of their mean size (0.73 eV without RPBE)", "signs": "differ, but only by RPBE's"}}, "rates": {"about": "By transition-state theory, at kT/h over the highest in free energy of the top and the two sides, with no tunnelling, diffusion or count of equivalent paths. Where two fragments meet, a constant is per site, and is to be multiplied by both coverages. The adsorbate's atoms vibrate harmonically on a rigid slab, with imaginary modes and those under 50 cm⁻¹ raised to that, which understates the entropy of what is loosely bound. They leave out the layer's own vibrations and the entropy of its arrangements. The products apart have no energy here, so no rise to them is counted.", "°C": [200, 300, 400], "forward": {"rev-vdW-DF2_zero_point_change_to_the_top_eV": 0.0, "rev-vdW-DF2_prefactor_over_the_top_at_300_°C_per_s": "8.1e+11", "log10_rate_constant_per_s": {"rev-vdW-DF2": [7.4, 8.1, 8.7], "r²SCAN+rVV10": [9.1, 9.5, 9.9], "optB88-vdW": [8.1, 8.8, 9.2], "RPBE": [5.5, 6.6, 7.4], "range": [3.6, 2.9, 2.5], "range_without_RPBE": [1.7, 1.4, 1.2]}}, "from_the_gas": {"about": "Of an ideal gas that is trapped at every collision, and then either leaves or takes this step, on 15 sites a nm². It assumes a free way to where the path begins, which may be a ready hole in the layer, so the real chance may be orders of magnitude lower.", "collisions_per_site_and_s_at_10_Pa": [4900.0, 4400.0, 4100.0], "log10_chance_per_collision_if_the_way_in_is_free": {"rev-vdW-DF2": [0.0, 0.0, 0.0], "r²SCAN+rVV10": [0.0, 0.0, 0.0], "optB88-vdW": [0.0, 0.0, 0.0], "RPBE": [-23.7, -20.7, -18.5], "range": [23.7, 20.7, 18.5], "range_without_RPBE": [0.0, 0.0, 0.0]}}}, "in_rev-vdW-DF2": {"apart": {"Rh(EtCp)(chd)*": "C to 1 Rh (×4)"}, "along_the_path": {"before": {"eV_against_the_top_on_the_structures_mesh": -0.19, "parting_Rh1–C12_Å": 2.38, "bonded": "H to 1 Rh; C to 1 Rh (×4); Rh to a spectator's O"}, "top": {"eV_against_the_top_on_the_structures_mesh": 0.0, "parting_Rh1–C12_Å": 2.55, "bonded": "H to 1 Rh; C to 1 Rh (×4); Rh to a spectator's O"}, "after": {"eV_against_the_top_on_the_structures_mesh": -0.91, "parting_Rh1–C12_Å": 4.25, "bonded": "C to 1 Rh (×5); Rh to a spectator's O (×2)"}}, "at_the_top": {"bonds_to_the_slab_Å": {"H8–Rh(s)": [1.98], "C10–Rh(s)": [2.15], "C12–Rh(s)": [2.23], "C14–Rh(s)": [2.22], "C16–Rh(s)": [2.17]}, "own_bonds_Å": {"C2–C6": 1.53, "C6–C9": 1.5, "C9–C10": 1.44, "C10–C12": 1.48, "C12–C14": 1.44, "C9–C16": 1.44, "C14–C16": 1.48, "Rh1–C18": 2.06, "Rh1–C20": 2.08, "C18–C20": 1.44, "Rh1–C22": 2.12, "C20–C22": 1.43, "C22–C24": 1.51, "C24–C27": 1.54, "Rh1–C30": 2.1, "C18–C30": 1.44, "C27–C30": 1.51}, "bader_charge_e": 0.86, "bader_charges_e": {"Rh1": 0.6, "C2": 0.02, "C6": 0.03, "C9": -0.05, "C10": -0.12, "C12": -0.15, "C14": -0.08, "C16": -0.09, "C18": -0.07, "C20": -0.06, "C22": -0.06, "C24": 0.06, "C27": 0.05, "C30": -0.04}, "work_function_eV": {"the_layer_alone": 6.87, "with_it": 4.76}, "wavenumbers_cm-1": "42i 40 47 71 85 97 118 125 129 140 149 154 198 225 235 306 327 371 382 403 433 454 512 564 570 578 594 619 699 746 762 767 806 822 831 842 859 864 875 889 911 942 953 970 977 990 996 1002 1015 1039 1046 1053 1107 1130 1152 1165 1191 1220 1257 1260 1277 1279 1304 1308 1323 1327 1362 1364 1393 1395 1402 1413 1438 1442 1450 1454 2479 2846 2915 2925 2961 2963 2978 2987 3028 3042 3047 3049 3083 3089 3097 3100 3108", "to_the_nearest_spectators_Å": ["Rh1–O(l) 2.13", "H11–O(l) 2.30", "H3–O(l) 2.36"]}}, "notes": ["The clean face's top is no saddle.", "In RPBE the reactant lies above the free molecule at this structure, so barriers and rates from that state mean little there."], "doubts": ["The barrier to getting through the layer from the gas has no estimate here, and may be what limits this step."], "run_times": ["a search for a fragment's layers with the learned potential PET-MAD (162 atoms): 3,281 s on 16 vCPUs (AMD EPYC).", "anneals by molecular dynamics, and relaxations with a learned potential, and not DFT (124 atoms): 139 s on one shared H100.", "relaxations with a learned potential, and not DFT (124 atoms): 2 s on one shared H100.", "rev-vdW-DF2 relaxation of a slab in our DFT code, 4 runs (124 atoms): 182 to 451 s each on 16 vCPUs (AMD EPYC, Intel Xeon).", "rev-vdW-DF2 single point on a slab in our DFT code, with a search for lower electronic states, 4 runs (124 to 155 atoms): 228 to 2,929 s each on 16 vCPUs (AMD EPYC, Intel Xeon).", "a search for a fragment's poses with the learned potential PET-MAD (131 atoms): 1,600 s on 16 vCPUs (AMD EPYC).", "a search for a step's saddles with the learned potential PET-MAD, 2 runs (131 to 155 atoms): 6,425 to 7,043 s each on 16 vCPUs (AMD EPYC, Intel Xeon).", "a search for a fragment's poses among spectators with the learned potential PET-MAD (155 atoms): 1,085 s on 16 vCPUs (Intel Xeon).", "rev-vdW-DF2 search for a saddle and its ends in our DFT code, with the learned potential PET-MAD choosing the steps (155 atoms): 10,815 s on 16 vCPUs (AMD EPYC).", "r²SCAN+rVV10 single point on a slab in our DFT code, with a search for lower electronic states, 2 runs (124 to 155 atoms): 490 to 824 s each on 16 vCPUs (AMD EPYC, Intel Xeon).", "optB88-vdW single point on a slab in our DFT code, with a search for lower electronic states, 2 runs (124 to 155 atoms): 193 to 239 s each on 16 vCPUs (AMD EPYC).", "RPBE single point on a slab in our DFT code, with a search for lower electronic states, 2 runs (124 to 155 atoms): 138 to 177 s each on 16 vCPUs (Intel Xeon).", "rev-vdW-DF2 force constants of an adsorbate by finite differences in our DFT code, 6 runs (155 atoms): 1,252 to 3,640 s each on 16 vCPUs (AMD EPYC, Intel Xeon)."]}